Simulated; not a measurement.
{"subject": "Segregation of S in place of Mo to the metastable form of the coincidence interface of tetragonal MoSi2(110) with O-terminated α-quartz SiO2(0001)", "series": ["Guests in place of Mo at the metastable form of the coincidence interface of tetragonal MoSi2(110) with O-terminated α-quartz SiO2(0001), in which the guest changes", "S in place of Mo at the interfaces of MoSi2 (C11b), in which the other material or the faces that meet changes"], "method": "Plane-wave PAW r²SCAN, at a cutoff of 540 eV, with no spin–orbit coupling, zero-point energy or entropy. The periodic cell has 260 sites and one guest for every 1.59 nm² of the interface, 13.6 Å from its images. Its size is fixed, and its second interface, whose atoms are held, is 11.6 Å away across the MoSi2. The learned potential PET-MAD proposed forms at the interface from 52 starts. r²SCAN relaxed 4 of those forms, mostly the likeliest to be lowest. The perfect crystal, in a cell of 81 sites, was searched likewise. Throughout, the perfect crystal included, the guest replaces one Mo atom. It may prefer another sort of site, which isn't compared here. A guest beside a vacancy wasn't tried, and a large one may lie lower there. Nor was it tried on the sites of the SiO2 or inside that, where it may lie lower. Relaxations ran to 0.015 eV/Å, looser than the program's default, on 2 k-points with a Gaussian smearing of 0.25 eV. Each energy is a single point on 16 k-points, at a smearing of 0.15 eV, with a search for lower electronic states, extrapolated to no smearing. In those the program solves a few k-points and interpolates to the rest, which isn't its default, and the search's trials take a coarser mesh. The other cells' meshes are about as dense. The other methods are such single points on r²SCAN's lowest structures, scaled to their own volume of MoSi2: PBEsol (510 eV, lengths × 0.9978) and RPBE (510 eV, lengths × 1.0101). Neighbours are an element's atoms up to 1.25 times as far as its nearest. A segregation energy is a form's energy less that of the guest's lowest form in the perfect crystal, so a negative one means that the interface binds it. The perfect crystal's lowest form was also relaxed in r²SCAN in a cell of 432 sites. That changes its lowest energy by +0.00 eV in r²SCAN, +0.01 eV in PBEsol and +0.01 eV in RPBE, and the segregation energies count from there. Whether the guest would dissolve or precipitate isn't tested.", "known_errors": "In our tests on 6 cases at interfaces, twice the area moved the lowest segregation energy by 0.04 eV on average (8% of the mean size, and at most 0.11 eV), and the change in the work of separation by 0.07 eV on average (8% of the mean size, and at most 0.18 eV). Harder searches on other potentials found a form over 0.05 eV lower, in the bulk or at the interface, in none of 20 random cases, and on the faces in 4 of 20. None of those tests had a compound wire or SiO2. In MoSi2 and WSi2 a defect's energy can converge slowly with the cell's size. So a weak binding's sign may differ at a lower coverage. ", "lab_check": "Too few measurements could be compared to pass or fail our segregation energies at interfaces. Against the only one, a loosely measured enthalpy at Al's interface with Al₂O₃, r²SCAN bound the guest too weakly, by 57% of the measured size.", "clean_interface": {"method": "r²SCAN", "surface_cells_of_wire_and_partner": [9, 7], "angle_between_their_shortest_lattice_vectors_deg": 19.0, "wire_strain_percent": 0, "partner_principal_strains_percent": [4.4, 4.0], "wire_thickness_A": 11.6, "partner_thickness_A": 11.4, "wire_atoms_in_a_full_layer": 27, "wire_atoms_added_at_the_interface": 6, "wires_outer_layers": [{"atoms": 6, "spacing_from_the_partners_first_layer_A": 0.78}, {"atoms": 27, "spacing_from_the_partners_first_layer_A": 2.94}], "pairs_across_the_interface": {"Mo-O": {"shortest_A": 1.95, "within_2.64_A": {"pairs_per_nm2": 1.3, "mean_A": 2.05}}, "Mo-Si": {"shortest_A": 3.42}, "Si-O": {"shortest_A": 1.62, "within_2.12_A": {"pairs_per_nm2": 7.5, "mean_A": 1.64}}, "Si-Si": {"shortest_A": 2.99}}, "work_of_separation_J_m2": 5.2, "parted_face": "The faces keep the interface's own arrangement or number of atoms, so they aren't both perfect.", "work_of_adhesion_against_a_perfect_face_J_m2": 4.78, "work_of_parting_one_layer_within_the_wire_J_m2": 3.61, "bonds_that_the_partners_bare_face_formed_A": {"O-O": [1.46, 1.46, 1.59, 1.61, 1.62]}, "partner": "Every layer of it has distorted, by 0.37 to 0.95 Å.", "found_by": "learned potentials' searches over translations and the number of the wire's formula units, with the lowest forms relaxed in r²SCAN. The orientation and termination were chosen, and the interface was kept sharp.", "antisites": "The clean interface already has Mo near a site of the crystal's Si (1.1 Å from the plane). Sites here are named by their atoms in the clean cell. So a guest or vacancy in such an atom's place is really on the other sublattice, and its binding includes that antisite's removal, while the other element in its place restores the crystal's order."}, "doubts": ["Some of these results are doubtful; see the notes after them."], "in_the_perfect_crystal": [{"form": "in place of Mo", "r²SCAN": {"site_without_the_guest": {"neighbours": "10 Si at a mean 2.60 Å and 4 Mo at a mean 3.20 Å", "Voronoi_volume_A3": 13.3}, "guest_off_that_site_A": 0.84, "guest_to_neighbours_A": {"Si": [2.08, 2.38, 2.38, 2.38, 2.39]}, "guest_Voronoi_volume_A3": 13.6, "largest_move_of_the_host_A": 0.3, "guest_Bader_charge_e": -1.58}}], "at_the_interface": [{"form": "in place of Mo, 0.4 Å from the plane", "such_places_per_nm2": 0.63, "r²SCAN": {"site_without_the_guest": {"neighbours": "4 Mo at a mean 2.77 Å, 1 O at a mean 2.66 Å and 6 Si at a mean 2.87 Å", "Voronoi_volume_A3": 17.2}, "guest_off_that_site_A": 1.38, "guest_to_neighbours_A": {"Si": [2.12, 2.56], "Mo": [2.63, 2.71]}, "guest_Voronoi_volume_A3": 20.4, "largest_move_of_the_host_A": 0.23, "guest_Bader_charge_e": -1.2, "segregation_energy_eV": -6.8}}], "lowest_form": {"segregation_energy_eV": {"r²SCAN": -6.8, "PBEsol": -6.11, "RPBE": -6.13}, "agreement": "The methods agree on the sign. In r²SCAN, PBEsol and RPBE the interface binds the guest. They span 0.69 eV, or 10% of the largest."}, "cohesion": {"method": "The cell is parted between its two materials by 13 Å of vacuum, with a dipole correction, and relaxed. The change in the work of separation is the guest's energy on the faces less that in its lowest form at the interface (Rice and Wang's measure), so a positive one strengthens it and a negative one embrittles it. This is ideal brittle parting, with no plasticity, and it matters only as far as the guest gathers there. r²SCAN relaxed 3 of the potential's forms on the faces. The two materials stay joined at the cell's second interface.", "lab_check": "This sort missed its lab check, of the sign of a guest's effect on adhesion. With the guest in the lowest form that counted on either face, r²SCAN (in some cases r²SCAN+rVV10) had the right sign in 12 of 13 cases where it lowers a measured adhesion, and in 6 of 11 where it raises one (3 of 11 before we found values on oxides' faces unsound, and stopped counting them). With the guest kept on the wire's face those were 9 of 13 and 9 of 11. Most of the measurements are loose, and a bare face can be far more reactive than a real one.", "doubts": ["The bare oxygen-rich face is far more reactive than a real one, and the lowest way of pairing its oxygens wasn't searched for.", "Some of these results are doubtful; see the notes after them."], "with_the_guest_on_the_face_of_the_wire": {"form": "0.7 Å beneath the outermost plane of the face of MoSi2, though open to the vacuum, with one Mo site left empty 1.6 Å away", "r²SCAN": {"site_without_the_guest": {"neighbours": "6 Si at a mean 2.68 Å and 4 Mo at a mean 2.73 Å"}, "guest_off_that_site_A": 1.64, "guest_to_neighbours_A": {"Si": [2.12], "Mo": [2.65, 2.69]}, "largest_move_of_the_host_A": 1.81, "guest_Bader_charge_e": -1.13, "change_in_work_function_eV": -0.02, "segregation_energy_eV": -6.97}, "change_in_work_of_separation_eV_per_guest": {"r²SCAN": -0.17, "PBEsol": -0.16, "RPBE": -0.12}, "at_this_coverage": {"r²SCAN": {"J_m2": -0.02, "percent_of_the_clean_work": -0.3}}, "agreement": "The methods agree on the sign. In r²SCAN, PBEsol and RPBE it lowers the work of this parting, which may not be the easiest. They span 0.05 eV, or 29% of the largest."}, "with_the_guest_on_the_face_of_the_other_material": "No value is given. That parting may be the easier one.", "notes_on_the_results": {"doubts": ["In r²SCAN, PBEsol and RPBE, on the faces, the cell without the guest is magnetic, and the guest can change its moments.", "The clean MoSi2 parts more easily within itself, so this isn't where the joint would break, and its own atoms may also gain by staying on the other face.", "So its faces are metastable, and the value of a guest that disturbs them is unsure by up to about 1.0 eV."]}}, "structure": {"about": "The lowest form at the interface, relaxed in r²SCAN, in Å, from the guest outwards. The interface is normal to z.", "cell": [[13.552, 0.0, 0.0], [6.744, 11.755, 0.0], [-0.349, -0.021, 22.942]], "atoms": "S 0.00 0.00 0.00; Si -1.44 0.81 -1.32; Si -0.89 -2.19 0.99; Mo 1.02 2.05 -1.29; Mo -1.17 -2.03 -1.37; Si 0.37 2.71 0.92; O 2.47 -0.08 1.82; O 0.40 -2.74 1.81; O -1.93 -1.68 2.12; O 1.19 2.27 2.25; Si 3.27 0.67 -1.34; Si 2.00 1.02 2.91; Si 1.10 -3.26 -1.31; Si -0.03 1.29 -3.48; Si 3.48 -0.98 0.91; Si -0.02 -1.30 -3.50; Si -3.43 -0.71 -1.29; Si -1.26 3.33 -1.38; O -1.02 3.37 1.49; Si -2.77 -0.47 2.79; O -1.72 0.50 3.54; O 0.96 0.29 3.90; O -3.59 0.45 1.77; Mo 3.36 -1.94 -1.32; Mo 2.23 0.04 -3.59; Mo -2.32 0.01 -3.56; Mo -3.58 1.97 -1.38; Si -0.49 0.45 4.59; Si -4.27 1.60 0.87; Si 1.13 -3.73 2.85; Si 2.20 -2.56 -3.52; Si 1.01 4.61 -1.30; Si 3.41 3.28 -1.31; Si -3.39 -3.29 -1.36; Si 2.20 2.63 -3.56; Si -1.07 -4.67 -1.29; Si -2.29 -2.63 -3.58; Si -2.34 2.61 -3.61; O 2.14 -2.83 3.74; O 3.29 1.62 3.64; O 4.90 -0.89 1.74; Mo -0.07 3.92 -3.56; Mo -0.04 -3.95 -3.57; Si -1.97 4.41 2.31; O -3.86 -1.19 3.72; O -0.71 -0.85 5.50; O 2.06 -4.84 2.12; O -2.96 3.57 3.28; O -0.54 1.84 5.39; Si 3.38 -4.50 -1.32; O -0.01 -4.50 3.68; Si 5.65 -0.60 -1.30; Si 4.46 -1.30 -3.54; Si -3.45 4.51 -1.40; Si 4.47 1.32 -3.53; Si -4.57 -1.32 -3.56; Si -1.18 0.65 -5.79; Si -5.77 0.59 -1.32; Si 1.08 -0.64 -5.83; Si -4.60 1.30 -3.57; Mo 5.59 2.00 -1.39; Mo -5.66 -2.01 -1.35; O -2.97 5.26 1.32; O -4.53 -3.86 1.73; O -5.63 2.00 1.68; Mo 1.06 1.97 -5.80; Mo -1.18 -1.95 -5.81; O -0.95 5.39 3.08; Si 2.38 -5.81 0.86; O -1.81 -3.30 5.15; Si -5.59 -2.95 0.88; Si 3.51 -2.72 4.61; O -2.64 -4.92 3.25; Si -1.48 -4.66 4.34; O 0.52 4.27 4.97; O 1.74 5.61 2.98; O 4.84 -2.57 3.71; O 3.36 -1.41 5.55; Si 2.20 -5.22 -3.54; Si 2.21 5.24 -3.53; Si -1.26 -2.19 6.20; Si 3.31 0.65 -5.80; Si 4.66 1.95 4.42; Si -2.30 -5.25 -3.51; Si -2.33 5.25 -3.59; Si 1.07 -3.25 -5.84; O 3.53 5.73 0.90; Si -1.18 3.27 -5.84; Si -3.43 -0.65 -5.84; Si 0.43 5.53 3.95; Si 0.09 3.16 6.08; Si -3.83 -5.28 2.19; Mo -3.39 -5.87 -1.25; Mo 4.44 3.95 -3.58; Mo 4.47 -3.91 -3.59; Mo 3.33 -1.96 -5.80; Si -5.33 -1.08 4.39; Mo -4.56 -3.93 -3.57; Mo -3.46 1.98 -5.83; Si -4.22 3.80 4.30; O 5.91 2.11 3.41; Mo 5.57 4.49 -0.27; O -4.16 2.61 5.39; O 4.94 0.74 5.46; O 6.06 3.96 1.54; Si -5.66 -4.60 -1.33; O -6.55 -0.96 3.34; Si 1.06 4.58 -5.81; Si 3.34 3.28 -5.83; Si -1.17 -4.56 -5.83; O -5.34 0.25 5.29; O 0.01 -2.80 6.98; O 1.43 2.72 6.88; Si -3.45 -3.27 -5.86; O 4.41 3.34 5.21; Mo 6.73 -0.02 -3.59; Si 4.15 -0.30 6.43; O 3.70 -4.07 5.46; O -2.51 -1.74 7.13; O -6.96 -3.01 1.81; O 3.04 0.55 7.26; Si 6.92 2.99 2.51; Si -4.72 1.37 6.26; O -5.53 -2.40 5.26; Si 6.68 2.62 -3.56; O -3.52 0.74 7.16; O -1.08 3.73 7.05; Si 5.60 -0.65 -5.82; Si 3.33 -4.56 -5.81; Si -6.82 -2.62 -3.55; Si -5.70 0.64 -5.81; Si -3.48 4.58 -5.85; Si -0.06 -1.27 -8.12; Si -0.05 1.30 -8.12; Mo 5.59 1.97 -5.81; Mo 2.21 0.01 -8.03; Mo -2.33 0.02 -8.02; Mo -1.20 5.88 -5.82; Mo -5.69 -1.96 -5.82; Si -7.72 -1.86 2.66; Si 2.11 1.70 7.94; O 1.58 -4.97 6.71; Si 7.74 3.31 -1.37; Si -2.88 -0.46 8.06; Si 3.02 -5.38 6.10; Si 0.95 -3.88 7.73; Si 2.16 2.58 -8.03; Si -8.01 -3.24 -1.32; Si -2.29 -2.59 -8.09; Si 2.23 -2.58 -8.11; Si -2.34 2.59 -8.09; O 0.92 1.02 8.78; O -1.50 0.01 8.76; Mo -0.08 3.92 -8.03; Mo -3.42 -5.87 -5.83; Mo -0.05 -3.88 -8.08; Si 4.83 4.56 6.18; O 5.25 -1.07 7.34; O -4.60 -4.44 6.54; Si 6.69 5.22 -3.52; Si -5.94 -3.81 5.89; Si 4.41 -1.30 -8.02; O 2.17 -3.11 8.44; Si 5.57 4.58 -5.82; Si -6.83 -5.22 -3.56; O 3.51 5.06 6.98; Si -5.67 -4.56 -5.85; Si 4.43 1.31 -8.15; O -6.47 -4.85 4.78; Si -4.60 -1.31 -8.10; Si -4.56 1.31 -8.15; O 7.93 3.83 3.49; Si -1.94 4.69 8.04; O 5.38 5.82 5.33; O -2.77 5.80 7.20; Si -0.22 0.34 9.69; O 3.09 2.56 8.92; O -2.65 -4.50 8.28; Si 2.19 -5.19 -8.14; Si -2.33 5.26 -8.07; Si 2.20 5.24 -8.13; O 0.00 -4.68 8.75; Mo 7.92 5.85 -1.26; Si -2.31 -5.22 -8.18; Mo 4.47 -3.89 -8.03; Mo -7.97 -5.86 -1.43; Mo 4.46 3.90 -8.05; O -3.98 -0.89 9.17; Mo -4.56 -3.90 -8.10; Si -3.87 -5.36 7.64; O 6.00 4.02 7.17; O -3.03 3.87 8.92; Si 7.85 3.29 -5.83; Si -7.97 -3.27 -5.84; Mo 8.95 3.93 -3.59; Mo -1.21 -1.88 -10.22; Mo 6.73 0.01 -8.03; Mo 1.03 1.95 -10.26; O -0.87 5.45 8.97; O 0.39 -0.91 10.50; O -7.12 -3.51 6.95; O 4.77 -3.13 8.91; O 7.59 1.86 7.15; Si -1.48 -4.80 9.36; Si 3.30 -3.15 9.61; Si -1.20 0.75 -10.56; Si 6.70 2.50 -7.97; Si -3.34 -0.59 -10.17; O 5.67 2.02 8.88; Si -1.17 3.32 -10.19; Si 1.10 -3.24 -10.25; Si 1.09 -0.74 -10.76; Si -6.81 -2.61 -8.06; Si 6.76 2.90 8.05; O -0.76 1.35 10.86; Si 4.38 2.21 9.82; Mo 3.40 -1.90 -10.36; Si 3.17 3.29 -10.12; O -6.35 -2.00 8.89; Mo -3.43 1.91 -10.40; Si 3.24 0.70 -10.70; O 3.15 -1.90 10.59; Si 0.53 5.74 9.72; Si -5.24 -1.50 9.93; Si -4.33 3.57 9.84; Si -7.66 -2.41 8.02; Mo 7.83 5.87 -5.86; O -1.63 -3.81 10.64; Si -3.43 -3.24 -10.51; Si 5.56 -0.64 -10.07; Si 1.02 4.51 -10.59; O -4.99 -5.76 8.71; O 4.01 0.97 10.83; O -4.12 2.17 10.61; Si -1.18 -4.40 -10.66; O 0.95 4.49 10.67; Si 6.67 5.34 -8.11; Si -6.81 -5.24 -8.11; O 3.13 -4.53 10.47; Mo -1.21 5.87 -10.22; Mo 5.56 1.86 -10.31; Mo 1.04 -5.80 -10.33; Si -3.44 4.75 -10.37; Mo -5.75 -1.92 -10.30; O 9.51 5.24 4.98; Si -5.76 0.68 -10.58; Si 3.40 -4.51 -10.78; O -4.75 -2.68 10.99; Mo -3.45 -5.87 -10.29; O 5.07 5.43 9.88; O 4.85 3.29 10.98; O 7.84 3.64 9.01; O -6.03 -0.45 10.95; Mo 8.98 3.92 -8.16; Si 7.18 3.65 -9.93; Si -5.74 -4.66 -10.54; Si -7.92 -3.34 -10.18; O -6.49 -4.76 10.72; Si 5.39 4.97 -11.47; O 9.01 4.68 11.03"}, "notes_on_the_results": {"doubts": ["The clean interface is only metastable. ", "In r²SCAN, at the interface, the cell without the guest is magnetic, which may be an artefact."]}, "run_times": ["relaxations with the learned potential PET-MAD, which propose the guest's sites, 3 runs (81 to 260 atoms): 66 to 1,930 s each on 16 vCPUs (AMD EPYC, Intel Xeon).", "r²SCAN relaxation, 5 runs (81 atoms): 50 to 426 s each on 8 vCPUs (AMD EPYC, Intel Xeon).", "r²SCAN single point, with a search for lower electronic states, in the DFT code, 4 runs (81 atoms): 222 to 445 s each on 8 vCPUs (AMD EPYC).", "PBEsol stresses of the perfect crystal, for its lattice, in the DFT code (3 atoms): 20 s on 16 vCPUs (AMD EPYC).", "PBEsol single point, with a search for lower electronic states, in the DFT code, 4 runs (81 atoms): 78 to 133 s each on 8 vCPUs (AMD EPYC).", "RPBE stresses of the perfect crystal, for its lattice, in the DFT code (3 atoms): 19 s on 16 vCPUs (AMD EPYC).", "RPBE single point, with a search for lower electronic states, in the DFT code, 4 runs (81 atoms): 99 to 173 s each on 8 vCPUs (AMD EPYC).", "r²SCAN relaxation, 3 runs (260 atoms): 307 to 1,407 s each on 16 vCPUs (AMD EPYC, Intel Xeon).", "r²SCAN relaxation, 10 runs (260 atoms): 13 to 120 s each on one H200.", "r²SCAN single point, with a search for lower electronic states, in the DFT code, 5 runs (260 atoms): 46 to 451 s each on one H200.", "PBEsol single point, with a search for lower electronic states, in the DFT code, 5 runs (260 atoms): 30 to 124 s each on one H200.", "RPBE single point, with a search for lower electronic states, in the DFT code, 5 runs (260 atoms): 35 to 144 s each on one H200.", "rev-vdW-DF2 stresses of the perfect crystal, for its lattice, in the DFT code (3 atoms): 36 s on 16 vCPUs (Intel Xeon).", "rev-vdW-DF2 single point, with a search for lower electronic states, in the DFT code, 2 runs (81 atoms): 110 to 112 s each on 8 vCPUs (AMD EPYC).", "r²SCAN relaxation (432 atoms): 18 s on one H100.", "r²SCAN single point, with a search for lower electronic states, in the DFT code, 2 runs (432 atoms): 69 to 95 s each on one H100.", "PBEsol single point, with a search for lower electronic states, in the DFT code, 2 runs (432 atoms): 24 to 35 s each on one H100.", "RPBE single point, with a search for lower electronic states, in the DFT code, 2 runs (432 atoms): 24 to 32 s each on one H100.", "rev-vdW-DF2 single point, with a search for lower electronic states, in the DFT code, 2 runs (432 atoms): 26 to 34 s each on one H100."]}